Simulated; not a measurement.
{"formula": "Ta2MnFe3", "space_group": "P6_3/mmc", "property": "relaxed structure and formation energy", "method": {"name": "r²SCAN", "program": "dft", "known_error": "On magnetic metals in our tests, it missed measured formation enthalpies by 0.08 eV per atom and volumes by 2% on average. Its competing phases and elements may have used any of our builds. Put on one zero, their energies agreed within 0.13 meV per atom in nine of ten, but about one magnetic run in fifty ended in another state."}, "notes": ["A learned potential took the relaxation's first steps, and DFT finished it. No distortion of lower symmetry was looked for, except any that an order of spins or orbitals brings, so the crystal may be unstable against one.", "The values with spin–orbit coupling rest on a further run, with no atom moved and the spins started along c. All the others leave it out.", "The hull is built from a list of measured and predicted phases of these elements, in the same method. Most of those were relaxed by a learned potential and then loosely by DFT, which in a few left the potential's cell as it was.", "In our tests the cohesive energies of 22 transition metals missed by 0.4 eV per atom on average, and a compound carries its elements' errors in proportion.", "The states at the Fermi level are averaged over about 0.1 eV.", "The formation energy is relative to bcc Ta, antiferromagnetic δ-Mn (lower in r²SCAN than its usual form) and ferromagnetic bcc Fe.", "Our list of phases has no other structure of this formula, so none was compared.", "r²SCAN puts the magnetic metals Cr, Fe and Co too low in energy beside many of their compounds, so one that has been made can seem unstable, most of all where that element is among its competing phases. In our tests, the formation energies of CoSb, Co₂P, Zr₂Co, HfCo₂, FeGe, FeSi and Cr₃Si lay about 0.1 to 0.2 eV per atom above measured ones, but those of Pt's alloys with Cr or Fe (CrPt₃, FePt, FePt₃ and Fe₃Pt) lay about as far below.", "r²SCAN can give a metal moments that are too large, or that the real one lacks, and can choose the wrong order."], "caution": "Some of these results are doubtful; see the notes after them.", "structure": {"cell": {"a": 4.84, "c": 7.99}, "sites": [["Ta", "4f", "1/3", "2/3", 0.0609], ["Mn", "2a", 0, 0, 0], ["Fe", "6h", 0.83, 0.66, 0.25]], "relaxed_in": "r²SCAN", "before_relaxation": {"source": "a calculated one from the Alexandria database", "space_group": "P6_3/mmc", "cell": {"a": 4.794, "c": 7.81}, "sites": [["Ta", "4f", "1/3", "2/3", 0.0645], ["Mn", "2a", 0, 0, 0], ["Fe", "6h", 0.8288, 0.6576, 0.25]]}}, "values": {"formation_energy_eV_per_atom": -0.081, "energy_above_hull_meV_per_atom": 26, "cohesive_energy_eV_per_atom": 5.6, "band_gap_eV": 0.0, "states_at_fermi_level_per_eV_per_atom": 0.76, "unenhanced_sommerfeld_coefficient_mJ_per_K2_per_mol_of_atoms": 1.78, "density_g_per_cm3": 11.97, "volume_Å3_per_atom": 13.51, "magnetic_order": "ferrimagnetic", "kind_of_order_is_decided_in_this_method": true, "net_moment_μB_per_formula_unit": 2.07, "formation_energy_with_spin_orbit_eV_per_atom": -0.085, "band_gap_with_spin_orbit_eV": 0.0, "states_at_fermi_level_with_spin_orbit_per_eV_per_atom": 0.76, "dimensions_of_bonding": 3, "is_polar": false, "nearest_neighbours_Å": {"Fe–Fe": 2.37, "Mn–Fe": 2.45, "Ta–Fe": 2.84}, "neighbours": {"Ta": "9 Fe (3 at 2.84 and 6 at 2.85 Å), 3 Mn at 2.84 Å and 4 Ta (3 at 2.96 and 1 at 3.02 Å)", "Mn": "6 Fe at 2.45 Å and 6 Ta at 2.84 Å [icosahedron]", "Fe": "4 Fe (2 at 2.37 and 2 at 2.47 Å), 2 Mn at 2.45 Å and 6 Ta (2 at 2.84 and 4 at 2.85 Å) [icosahedron]"}, "shortest_distances_of_other_pairs_Å": {"Mn–Mn": 3.99}, "lowest_mixture_of_other_formulas": [{"formula": "Ta3MnFe8", "space_group": "R3m", "share_of_atoms": 0.647, "formation_energy_eV_per_atom": -0.101, "structure_is_from": "Alexandria"}, {"formula": "TaMn", "space_group": "Pm-3m", "share_of_atoms": 0.226, "formation_energy_eV_per_atom": -0.131, "structure_is_by_analogy": true}, {"formula": "Ta6Fe7", "space_group": "R-3m", "share_of_atoms": 0.128, "formation_energy_eV_per_atom": -0.094, "structure_is_from": "the Materials Project"}], "energy_above_that_mixture_meV_per_atom": 26}, "notes_on_the_results": {"notes": ["The relaxed crystal is itself among the listed phases, one from Alexandria.", "A non-collinear magnetic order, of which none was calculated, is likely to be lower.", "In its magnetic order, a distortion shifts atoms by up to 0.04 Å, which is averaged out in the structure that is given."]}, "run_times": {"relaxation_and_ground_state": ["The learned potential PET-OMat, first guess at the structure, which DFT may not use (12 atoms): 19 s on 4 vCPUs (AMD EPYC).", "r²SCAN single point, 16 runs: from 8 s (12 atoms, 75 k-points, spin-polarised) to 86 s (12 atoms, 700 k-points, spin-polarised) on 4 vCPUs, summing to 11 min.", "r²SCAN single point (12 atoms, 320 k-points, spin-polarised, light settings): 28 s on 16 vCPUs (AMD EPYC).", "r²SCAN relaxation, 4 runs (12 atoms, 320 k-points, spin-polarised): from 26 s to 5.5 min (both of those: 7 steps) on 4 vCPUs, summing to 8.4 min.", "r²SCAN single point, 5 runs (12 atoms, spin-polarised, light settings): from 23 s to 9.3 min (both of those: 320 k-points) on 4 vCPUs, summing to 13 min.", "r²SCAN single point, 6 runs (12 atoms, 320 k-points, spin-polarised, light settings): 2.0 to 5.1 min each on 16 vCPUs (AMD EPYC), summing to 22 min.", "r²SCAN single point, 4 runs (12 atoms, 320 k-points, spin-polarised, light settings): 62 s to 2.3 min each on one H100 GPU, summing to 7.6 min.", "r²SCAN single point (12 atoms, 320 k-points, spin-polarised, light settings): 8.2 min on 32 vCPUs (AMD EPYC).", "r²SCAN single point, with its SCF unconverged, 5 runs (12 atoms, 320 k-points, spin-polarised, light settings): 9.1 to 17 min each on 4 vCPUs (Intel Xeon), summing to 64 min.", "r²SCAN single point, 2 runs (12 atoms, 245 k-points, spin-polarised, light settings): 23 to 37 s each on 4 vCPUs (Intel Xeon).", "r²SCAN single point, 2 runs (spin-polarised, light settings): 20 s (24 atoms, 120 k-points) and 42 s (12 atoms, 245 k-points) on 16 vCPUs (Intel Xeon).", "r²SCAN single point with band energies (12 atoms, 700 k-points, bands at 138 k-points, spin-polarised): 92 s on 16 vCPUs (Intel Xeon).", "r²SCAN single point with density of states (12 atoms, 144 k-points, 1,152-point k-mesh for the density of states, spin-polarised): 32 s on 4 vCPUs (Intel Xeon 6975P-C).", "r²SCAN+SOC single point with density of states (12 atoms, 144 k-points, 1,152-point k-mesh for the density of states): 17 s on one H100 GPU.", "Together these used 18 vCPU-hours and 7.9 min of an H100."]}}